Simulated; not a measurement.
{"material": "amorphous SiO₂/largely crystalline HfO₂ with an oxide layer of 50% Ho and 50% W", "family": "dipole layers between amorphous silica and largely crystalline hafnia", "design": {"dopant": "W", "codopant": "Ho", "share": 50}, "added_cations_1e14_per_cm2": {"Ho": 3.63, "W": 3.63}, "method": "Learned potentials made this structure. NEP89 quenched the two films, and PET-MAD relaxed them, and then, with every mass set to 25 u, melted the middle of the stack at 5000 K, held it at 3200 K for 4.5 ps, cooled it to 1400 K in 9 ps and then to 100 K, and relaxed it. r²SCAN in our DFT code at 500 eV (PAW, Γ point, dipole correction) then relaxed it for up to 12 steps, towards 0.12 eV/Å. Atoms tagged 0 stayed where the potentials put them, and those tagged 2 moved as one body. The undoped stacks' and crystalline oxides' values were calculated beforehand in our DFT code, with the same PAW files. A threshold shift is the vacuum step of a blank, which is the same stack with a layer of HfO₂, less this stack's. The learned potential is poor for open 4f shells, so it melted Y in place of Ho, and only the DFT relaxation tells the two apart. There Ho is trivalent, with its 4f electrons held in the core, so their levels are left out of the gap.", "check_against_measurements": "This method missed its check: for six elements, differences between mean shifts were 0.32 V off, where 0.25 was allowed and predicting no change gives 0.44. That supports a large change's direction, and not its size. The other quantities are unchecked. No measured shift was compared for Ho. No measured shift was compared for W.", "limits": "There is no silicon channel, gate metal or fixed charge, and the layer was put at the interface by hand. The potentials have no explicit long-range electrostatics. PET-MAD's energies favour large dipoles more than r²SCAN's do, so it probably exaggerates differences between layers. The slab's free faces can set its gap. The melt's height is fixed by an assumed volume for each oxide, which the added thickness mostly repeats.", "note": "This is one small glass. Its step scatters from glass to glass by 0.6 to 1.2 V, depending on the layer, so only the mean of many is a prediction. A state's shares are as our DFT code divides it among the atoms, and another division would give other shares.", "caution": "Some of these results are doubtful; see the notes after them.", "zero_of_the_shifts": "The blank only adds HfO₂ to HfO₂, which should shift nothing, yet its vacuum step lies 0.26 ± 0.05 V from that of the stack with no layer, for an unknown cause. So the zero of these shifts is unsure by about that much, and those from the blank were mostly more negative than the measured ones. This layer's mean shift is negative from the blank and positive from the stack with no layer, so the calculation doesn't show which way it moves a threshold.", "threshold_shift_of_all_cells_V": {"mean": -0.226, "standard_error": 0.082, "cells": 126, "mean_from_the_stack_with_no_layer": 0.037}, "left_out_of_the_mean_because": "the gap was under 0.2 eV", "r2SCAN": {"vacuum_step_hafnia_less_silica_eV": -2.917, "slab_gap_eV": 0.061, "highest_filled_state_shares": {"O": 0.92, "Si": 0.07, "Hf": 0.0, "W": 0.01, "Ho": 0.0}, "lowest_empty_state_shares": {"O": 0.39, "Si": 0.02, "Hf": 0.02, "W": 0.56, "Ho": 0.01}, "threshold_shift_V": 1.373, "largest_force_left_eV_per_angstrom": 0.048, "dopants": {"Ho": {"effective_coordination_number": 5.62, "oxygen_bond_angstrom": 2.25, "share_of_its_oxygens_on_Si": 0.29, "share_of_its_oxygens_on_Hf": 0.48}, "W": {"effective_coordination_number": 4.47, "oxygen_bond_angstrom": 1.842, "share_of_its_oxygens_on_Si": 0.26, "share_of_its_oxygens_on_Hf": 0.42}}, "Si_O_Si_bridges": 42, "oxygens_on_one_Si": 12, "O_O_bonds": 0}, "structure_from_the_learned_potentials": {"cell_angstrom": [10.5, 10.5, 30.0], "elements": "O Si Si Si O O O Si O O O O O O O Si O O Si Si O O Si O O Si O O Si O Si O Si O Si O O O Si O O O O O Si Si O O O Si O O O O Si O O Si O O O O O Si O Si O Si Si Si O O O O O Hf O Hf O O Hf Hf Hf Hf Hf O O O Hf O O O O Hf O Hf O O O O O O O O O O O O O Hf O Hf Hf O Hf Hf O O O O Hf Hf O O O Hf O O Hf O Hf Hf Hf O O O Hf O O O O Hf O O W O O O W O O O O O Ho O O O Ho O O O O Ho O O W Ho O W", "tags": "11101010011010101100010010001110100001111110111101101010100001010011101011112111111121212122222122121222122212212221111121112221112222112212212111111111111111111111111111", "positions_angstrom": [[0.802, 7.17, 17.078], [6.791, 9.562, 10.389], [0.962, 9.333, 13.588], [6.634, 8.382, 7.436], [8.104, 4.008, 10.934], [3.826, 2.789, 8.751], [8.313, 9.95, 10.874], [9.465, 2.589, 8.204], [0.504, 2.255, 7.74], [6.281, 8.314, 11.269], [0.237, 7.818, 10.818], [0.215, 10.23, 7.698], [2.895, 7.56, 10.276], [9.564, 5.928, 6.017], [5.89, 0.395, 10.583], [0.152, 10.073, 6.062], [1.625, 1.304, 9.817], [6.21, 5.693, 11.243], [8.408, 1.641, 5.767], [4.251, 2.934, 7.212], [5.741, 6.997, 7.438], [7.527, 10.084, 13.373], [5.97, 5.375, 7.359], [7.142, 5.053, 6.295], [1.582, 5.927, 12.027], [5.689, 0.572, 6.029], [8.088, 7.968, 6.893], [10.138, 7.206, 8.327], [9.223, 2.886, 11.23], [0.029, 3.586, 11.905], [6.616, 4.386, 10.388], [8.391, 1.663, 7.402], [2.807, 2.444, 9.998], [6.766, 9.087, 8.878], [2.854, 0.858, 6.075], [1.548, 0.157, 5.403], [4.211, 0.313, 5.359], [10.033, 9.813, 12.973], [9.895, 6.826, 9.861], [2.427, 2.756, 15.095], [5.807, 3.056, 10.884], [7.954, 7.066, 12.815], [2.184, 3.844, 10.474], [4.683, 4.481, 6.912], [1.78, 7.355, 15.734], [1.769, 7.468, 11.352], [1.336, 0.035, 16.81], [9.426, 2.215, 9.768], [3.076, 2.492, 6.15], [7.204, 6.971, 11.417], [0.007, 5.326, 10.025], [6.43, 4.784, 8.795], [8.307, 6.893, 10.201], [9.149, 4.119, 7.808], [8.668, 1.097, 15.964], [2.651, 0.53, 7.685], [1.939, 8.576, 12.594], [9.586, 7.378, 6.794], [9.504, 0.503, 5.369], [8.792, 3.213, 5.368], [6.974, 1.133, 5.178], [3.649, 1.742, 11.189], [6.045, 9.573, 6.524], [5.227, 1.632, 11.352], [5.433, 1.809, 7.066], [8.686, 4.574, 6.314], [8.816, 1.651, 12.239], [8.715, 0.027, 12.324], [0.988, 4.698, 11.151], [1.196, 0.878, 8.319], [10.11, 0.201, 18.975], [10.424, 8.464, 5.896], [8.452, 0.043, 20.902], [7.334, 1.559, 15.099], [1.333, 2.674, 21.087], [8.34, 6.842, 19.483], [10.128, 1.334, 23.006], [3.043, 3.983, 20.634], [4.886, 7.968, 21.148], [8.282, 5.292, 20.837], [4.959, 1.376, 19.609], [10.054, 4.144, 20.692], [10.24, 9.459, 20.748], [6.705, 9.428, 20.754], [6.628, 5.113, 24.395], [9.872, 5.512, 18.873], [4.88, 9.065, 24.759], [4.899, 2.747, 21.197], [4.88, 7.697, 23.289], [1.341, 5.157, 20.81], [3.124, 3.862, 22.809], [6.628, 6.58, 23.0], [10.132, 3.862, 22.812], [10.128, 5.111, 24.398], [3.126, 1.333, 23.004], [8.321, 1.492, 19.396], [4.875, 3.815, 24.759], [1.381, 9.061, 24.761], [4.834, 4.34, 16.556], [10.127, 6.581, 23.004], [4.907, 0.02, 21.088], [1.38, 3.814, 24.772], [1.377, 1.004, 24.821], [8.378, 1.008, 24.82], [1.443, 8.055, 21.127], [8.374, 6.259, 24.818], [6.635, 3.86, 22.812], [4.879, 1.006, 24.813], [4.766, 5.198, 20.668], [4.879, 2.446, 23.288], [6.636, 9.11, 22.806], [1.248, 1.601, 19.257], [1.377, 7.696, 23.286], [1.377, 6.258, 24.819], [8.379, 7.698, 23.287], [2.526, 4.267, 16.677], [6.554, 2.725, 19.22], [10.054, 8.106, 19.288], [10.077, 2.756, 19.257], [6.628, 0.213, 19.117], [10.128, 10.358, 24.392], [3.215, 9.308, 20.627], [3.192, 2.442, 19.332], [8.323, 2.765, 21.126], [3.13, 6.582, 23.004], [6.63, 10.361, 24.391], [10.13, 9.11, 22.805], [8.555, 7.228, 17.357], [6.591, 4.076, 20.684], [8.377, 8.016, 21.172], [1.377, 2.449, 23.295], [8.38, 2.45, 23.293], [3.127, 10.358, 24.391], [8.383, 3.816, 24.77], [6.553, 6.258, 15.288], [1.621, 2.394, 17.33], [3.127, 5.11, 24.396], [6.632, 1.332, 23.001], [6.611, 8.016, 19.292], [4.88, 6.258, 24.822], [8.382, 9.064, 24.762], [4.961, 6.791, 19.471], [3.127, 9.11, 22.804], [6.603, 5.495, 18.821], [6.028, 0.426, 14.5], [9.431, 6.238, 15.149], [2.362, 5.866, 15.488], [5.388, 1.228, 12.983], [6.152, 5.496, 16.812], [10.049, 1.807, 15.324], [1.556, 0.023, 20.557], [8.441, 1.644, 17.405], [6.03, 9.196, 15.165], [3.777, 10.397, 18.784], [4.477, 9.234, 17.006], [1.608, 0.229, 14.22], [0.442, 4.505, 16.66], [2.842, 5.02, 18.558], [1.385, 6.682, 19.285], [2.966, 8.388, 15.962], [3.284, 7.874, 19.099], [8.827, 9.989, 15.856], [5.152, 6.97, 17.353], [10.174, 9.125, 17.323], [4.744, 0.748, 15.69], [0.666, 8.272, 14.834], [1.318, 1.433, 15.635], [7.959, 7.989, 14.611], [7.949, 4.615, 16.811], [9.517, 5.594, 16.773]]}, "structure_after_r2SCAN": {"cell_angstrom": [10.5, 10.5, 30.0], "elements": "O Si Si Si O O O Si O O O O O O O Si O O Si Si O O Si O O Si O O Si O Si O Si O Si O O O Si O O O O O Si Si O O O Si O O O O Si O O Si O O O O O Si O Si O Si Si Si O O O O O Hf O Hf O O Hf Hf Hf Hf Hf O O O Hf O O O O Hf O Hf O O O O O O O O O O O O O Hf O Hf Hf O Hf Hf O O O O Hf Hf O O O Hf O O Hf O Hf Hf Hf O O O Hf O O O O Hf O O W O O O W O O O O O Ho O O O Ho O O O O Ho O O W Ho O W", "tags": "11101010011010101100010010001110100001111110111101101010100001010011101011112111111121212122222122121222122212212221111121112221112222112212212111111111111111111111111111", "positions_angstrom": [[0.942, 7.514, 17.05], [6.812, 9.629, 10.362], [1.022, 9.564, 13.52], [6.634, 8.382, 7.436], [8.123, 4.092, 10.936], [3.826, 2.789, 8.751], [8.34, 10.048, 10.832], [9.465, 2.589, 8.204], [0.504, 2.255, 7.74], [6.345, 8.419, 11.31], [0.336, 7.877, 10.804], [0.215, 10.23, 7.698], [3.064, 7.583, 10.402], [9.564, 5.928, 6.017], [5.93, 0.48, 10.549], [0.152, 10.073, 6.062], [1.626, 1.326, 9.816], [6.258, 5.784, 11.243], [8.408, 1.641, 5.767], [4.251, 2.934, 7.212], [5.741, 6.997, 7.438], [7.576, 10.231, 13.354], [5.97, 5.375, 7.359], [7.142, 5.053, 6.295], [1.596, 5.989, 12.073], [5.689, 0.572, 6.029], [8.088, 7.968, 6.893], [10.138, 7.206, 8.327], [9.253, 2.987, 11.216], [0.054, 3.66, 11.912], [6.636, 4.468, 10.388], [8.391, 1.663, 7.402], [2.805, 2.468, 9.995], [6.766, 9.087, 8.878], [2.854, 0.858, 6.075], [1.548, 0.157, 5.403], [4.211, 0.313, 5.359], [10.046, 9.929, 12.945], [9.96, 6.89, 9.88], [2.597, 3.088, 15.019], [5.81, 3.149, 10.882], [7.958, 7.172, 12.872], [2.207, 3.871, 10.5], [4.683, 4.481, 6.912], [1.915, 7.692, 15.697], [1.873, 7.523, 11.363], [1.569, 0.386, 16.689], [9.434, 2.266, 9.779], [3.076, 2.492, 6.15], [7.247, 7.061, 11.446], [0.056, 5.384, 10.046], [6.43, 4.784, 8.795], [8.38, 6.98, 10.268], [9.149, 4.119, 7.808], [8.812, 1.481, 15.878], [2.651, 0.53, 7.685], [1.959, 8.673, 12.622], [9.586, 7.378, 6.794], [9.504, 0.503, 5.369], [8.792, 3.213, 5.368], [6.974, 1.133, 5.178], [3.666, 1.772, 11.185], [6.045, 9.573, 6.524], [5.249, 1.714, 11.302], [5.433, 1.809, 7.066], [8.686, 4.574, 6.314], [8.838, 1.761, 12.233], [8.746, 0.15, 12.262], [1.039, 4.767, 11.173], [1.196, 0.878, 8.319], [10.283, 0.685, 18.845], [10.424, 8.464, 5.896], [8.63, 0.596, 20.801], [7.467, 1.85, 14.98], [1.478, 3.221, 21.001], [8.511, 7.363, 19.429], [10.284, 1.922, 22.929], [3.176, 4.499, 20.525], [5.06, 8.538, 21.081], [8.436, 5.849, 20.814], [5.112, 1.896, 19.523], [10.207, 4.678, 20.613], [10.403, 9.987, 20.641], [6.871, 9.984, 20.672], [6.784, 5.701, 24.318], [10.038, 5.999, 18.867], [5.035, 9.653, 24.682], [5.052, 3.294, 21.104], [5.035, 8.285, 23.212], [1.494, 5.703, 20.782], [3.279, 4.451, 22.732], [6.783, 7.169, 22.923], [10.287, 4.451, 22.735], [10.283, 5.7, 24.32], [3.281, 1.922, 22.926], [8.476, 2.02, 19.276], [5.031, 4.404, 24.682], [1.536, 9.65, 24.684], [4.962, 4.716, 16.6], [10.282, 7.17, 22.927], [5.061, 0.582, 21.027], [1.536, 4.403, 24.694], [1.533, 1.593, 24.744], [8.533, 1.596, 24.743], [1.599, 8.603, 21.052], [8.53, 6.848, 24.741], [6.79, 4.449, 22.734], [5.034, 1.594, 24.736], [4.886, 5.735, 20.59], [5.034, 3.035, 23.211], [6.791, 9.698, 22.728], [1.372, 2.112, 19.156], [1.533, 8.285, 23.209], [1.532, 6.846, 24.741], [8.534, 8.287, 23.21], [2.654, 4.612, 16.622], [6.713, 3.254, 19.136], [10.235, 8.599, 19.21], [10.217, 3.27, 19.181], [6.786, 0.74, 19.05], [10.284, 10.947, 24.315], [3.373, 9.846, 20.538], [3.334, 2.919, 19.244], [8.471, 3.317, 21.042], [3.285, 7.171, 22.927], [6.786, 10.95, 24.314], [10.286, 9.699, 22.728], [8.736, 7.676, 17.302], [6.749, 4.608, 20.599], [8.55, 8.58, 21.094], [1.533, 3.038, 23.218], [8.536, 3.039, 23.216], [3.283, 10.946, 24.313], [8.539, 4.405, 24.693], [6.655, 6.608, 15.284], [1.722, 2.764, 17.222], [3.282, 5.699, 24.318], [6.787, 1.921, 22.924], [6.791, 8.551, 19.223], [5.035, 6.847, 24.744], [8.537, 9.653, 24.685], [5.145, 7.33, 19.439], [3.283, 9.698, 22.727], [6.777, 6.004, 18.83], [6.16, 0.673, 14.473], [9.577, 6.584, 15.108], [2.463, 6.196, 15.438], [5.479, 1.385, 12.947], [6.288, 5.881, 16.816], [10.208, 2.152, 15.246], [1.717, 0.559, 20.472], [8.558, 2.114, 17.288], [6.194, 9.484, 15.25], [3.971, 10.851, 18.727], [4.593, 9.612, 16.95], [1.639, 0.525, 14.059], [0.558, 4.89, 16.65], [2.876, 5.425, 18.504], [1.541, 7.174, 19.236], [3.117, 8.702, 15.914], [3.436, 8.347, 19.047], [8.971, 10.372, 15.844], [5.296, 7.376, 17.339], [10.378, 9.52, 17.198], [4.866, 1.034, 15.662], [0.765, 8.645, 14.892], [1.491, 1.746, 15.489], [8.072, 8.275, 14.55], [8.087, 5.047, 16.848], [9.676, 6.014, 16.751]]}, "notes_on_the_results": {"known_limit": "Where our DFT code holds a lanthanide's 4f shell in the core, it uses pslibrary's PAW files with an added f projector. That projector was set by agreement with VASP, so a repeat in VASP isn't wholly independent. "}, "run_times": ["melt and quench of 2 cells with the learned potential PET-MAD, 64 runs (170 atoms): 2,266 to 6,085 s each on 4 vCPUs (AMD EPYC, Intel Xeon).", "r²SCAN relaxation in our DFT code, 127 runs (170 atoms): 151 to 2,371 s each on 16 vCPUs (AMD EPYC, Intel Xeon).", "HSE06 single point in our DFT code, 4 runs (170 atoms): 523 to 592 s each on 16 vCPUs (AMD EPYC)."]}